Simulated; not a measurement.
{"formula": "RuPdPt6", "space_group": "P4/mmm", "property": "plasma frequency and Fermi velocity", "method": {"name": "r²SCAN", "program": "The DFT code and BoltzTraP2 26.3.1", "known_error": "In our tests on 28 metals, its plasma frequencies missed the measured ones by 13% in the median and were mostly too high, most of all in the magnets Fe and FeSn, at 1.7 and 2.6 times the measured."}, "notes": ["BoltzTraP2 interpolated the bands from 2592 irreducible k-points. The sums over the Fermi surface are at 300 K, without spin–orbit coupling, averaged over magnetic domains. The plasma frequency is Drude's, unscreened. All electrons are taken to have one mean free path λ, which isn't calculated. Correlations that make electrons heavier are left out.", "These are the figures of the magnetic order that is given, and can change much with that order.", "The remaining notes are on the crystal's structure and ground state.", "The magnetic orders were compared without spin–orbit coupling, which is strong on Ru, and can change which is lowest.", "r²SCAN can give a metal moments that are too large, or that the real one lacks, and can choose the wrong order."], "values": {"plasma_frequency_eV": 4.62, "rms_fermi_velocity_1e5_m_per_s": 2.95, "resistivity_times_mean_free_path_1e-16_ohm_m2": 7.55, "lowest_plasma_frequency_eV": 4.45, "highest_plasma_frequency_eV": 4.71, "resistivity_times_mean_free_path_along_best_axis_1e-16_ohm_m2": 7.28, "resistivity_times_mean_free_path_along_worst_axis_1e-16_ohm_m2": 8.14}, "structure": {"cell": {"a": 3.925, "c": 7.835}, "sites": [["Ru", "1a", 0, 0, 0], ["Pd", "1b", 0, 0, 0.5], ["Pt", "1c", 0.5, 0.5, 0], ["Pt", "1d", 0.5, 0.5, 0.5], ["Pt", "4i", 0, 0.5, 0.2456]], "relaxed_in": "r²SCAN", "starting_structure": "a calculated one from the Alexandria database"}, "ground_state": {"method": "r²SCAN", "program": "dft", "energy_above_hull_meV_per_atom": 7, "magnetic_order": "antiferromagnetic"}, "notes_on_the_results": {"notes": ["The plasma frequency is 4.71 eV in the ab plane and 4.45 along c, with a root mean square of 4.62. On their own k-mesh, these sums have 1.42 states per eV and atom at the Fermi level.", "The resistivity times λ is 7.28 × 10⁻¹⁶ Ω m² in the ab plane and 8.14 along c, with a harmonic mean of 7.55."]}, "run_times": {"this_property": ["r²SCAN single point with band energies, 25 runs (16 atoms, 400 k-points, spin-polarised): from 49 s (bands at 63 k-points) to 2.3 min (bands at 288 k-points) on 16 vCPUs (AMD EPYC), summing to 34 min.", "BoltzTraP2, band interpolation and Boltzmann transport, 5 runs (16 atoms): from 6 s (28 bands, 63 irreducible k-points) to 48 s (38 bands, 2,592 irreducible k-points) on 4 vCPUs, summing to 85 s.", "Together these used 9.1 vCPU-hours."]}}